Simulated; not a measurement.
{"formula": "ScTiCu4In2", "space_group": "P4/mmm", "property": "surface energy and work function", "of": {"face": "(1 0 1)", "termination": "half a plane of In, with Cu at 0.86 Å beneath it as cut"}, "method": {"name": "r²SCAN on a slab", "program": "dft", "known_error": "In our r²SCAN tests, work functions were 0.2 eV too low on average and up to 0.7 (37 faces of 16 crystals), and five elements' mean surface energies within 21% of measurement; compounds' are untested."}, "notes": ["The surface stress is rough: in our test on one face of a metal, it went from 0.8 to 1.9 N/m with the mesh and the thickness.", "The cut leaves half of one plane on each side, and a face that ends in a whole plane can have very different values.", "The cut breaks 23.4 Cu–In (2.68 to 2.76 Å), 14.7 Cu–Cu (3.00 to 3.14 Å), 8.8 Sc–In (3.14 Å), 8.8 Ti–In (3.14 Å), 5.9 Sc–Cu (2.76 Å) and 5.9 Ti–Cu (2.68 Å) bonds per nm², for the two new faces together.", "The slab is bare and stoichiometric. A learned potential (PET-OMat) chose its cut and starting positions, from which r²SCAN relaxed it. A reconstruction may have been missed, and no other thickness was tried."], "values": {"surface_energy_J_per_m2": 1.65, "work_function_eV": 4.52, "tensile_surface_stress_averaged_over_directions_N_per_m": 1.8, "outer_atoms_move_out_from_slab_middle_A": {"In": -0.2}}, "structure": {"cell": {"a": 4.437, "c": 6.281}, "sites": [["Sc", "1a", 0, 0, 0], ["Ti", "1d", 0.5, 0.5, 0.5], ["Cu", "4i", 0, 0.5, 0.2615], ["In", "1b", 0, 0, 0.5], ["In", "1c", 0.5, 0.5, 0]], "relaxed_in": "r²SCAN", "starting_structure": "a calculated one from the Open Quantum Materials Database", "slab": {"atoms": 48, "thickness_A": 10.9, "surface_cell": {"a": 7.69, "b": 8.87, "gamma": 90.0}}}, "ground_state": {"method": "r²SCAN", "program": "dft", "energy_above_hull_meV_per_atom": 25, "magnetic_order": "none"}, "notes_on_the_results": {"notes": ["Another cut of this face gives 1.69 J/m², as the mean of its two sides."]}, "run_times": {"this_property": ["The learned potential PET-OMat, first guess at the structure, which DFT may not use (8 atoms): 8 s on 4 vCPUs (AMD EPYC).", "The learned potential PET-OMat, screening and relaxations of candidate slabs, 4 runs (at most 112 atoms): from 25 s (1 face) to 3.1 min (13 faces) on 16 vCPUs (AMD EPYC), summing to 5.1 min.", "r²SCAN relaxation in a fixed cell, 4 runs (cell with vacuum): from 22 s (16 atoms, 81 k-points, 4 steps) to 2.1 min (48 atoms, 25 k-points, 5 steps) on 16 vCPUs (Intel Xeon), summing to 5.1 min.", "r²SCAN single point, 4 runs: from 45 s (24 atoms, 104 k-points, cell with vacuum) to 75 s (48 atoms, 56 k-points, cell with vacuum) on 16 vCPUs, summing to 3.9 min.", "r²SCAN single point, 4 runs: from 33 s (8 atoms, 1,859 k-points) to 86 s (8 atoms, 1,872 k-points) on 4 vCPUs (Intel Xeon), summing to 4.2 min.", "Together these used 4.0 vCPU-hours.", "These runs were for 4 cuts of its faces together."]}}